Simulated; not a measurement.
{"formula": "Cs2(OH)I", "space_group": "P2_1/m", "property": "relaxed structure and formation energy", "method": {"name": "r²SCAN+rVV10", "program": "dft"}, "notes": ["A learned potential took the relaxation's first steps, and DFT finished it. No distortion of lower symmetry was looked for, except any that an order of spins or orbitals brings, so the crystal may be unstable against one.", "The values with spin–orbit coupling rest on a further run, with no atom moved. All the others leave it out.", "The hull is built from a list of measured and predicted phases of these elements, in the same method. Most of those were relaxed by a learned potential and then loosely by DFT, which in a few left the potential's cell as it was.", "The formation energy leaves out zero-point energy, which matters with so much hydrogen.", "A label such as Cs1 counts that element's sites, in the structure's order.", "The formation energy is relative to bcc Cs, O₂ molecules, H₂ molecules and solid I₂.", "Our list of phases has no other structure of this formula, so none was compared.", "The gap in r²SCAN+rVV10 is typically 20 to 30% too narrow, by our tests."], "structure": {"cell": {"a": 7.628, "b": 4.671, "c": 9.918, "beta": 109.32}, "sites": [["Cs", "2e", 0.1957, 0.25, 0.3688], ["Cs", "2e", 0.2094, 0.25, 0.9674], ["O", "2e", 0.8186, 0.25, 0.8353], ["H", "2e", 0.6844, 0.25, 0.7981], ["I", "2e", 0.6659, 0.25, 0.3018]], "relaxed_in": "r²SCAN+rVV10", "before_relaxation": {"source": "a calculated one, made by putting other elements into a structure from the Materials Project or the Crystallography Open Database and relaxing it with the learned potential PET-OMat", "space_group": "P2_1/m", "cell": {"a": 7.777, "b": 4.912, "c": 10.002, "beta": 108.62}, "sites": [["Cs", "2e", 0.2007, 0.25, 0.3757], ["Cs", "2e", 0.2065, 0.25, 0.9675], ["O", "2e", 0.8243, 0.25, 0.8303], ["H", "2e", 0.6919, 0.25, 0.7962], ["I", "2e", 0.6693, 0.25, 0.2991]]}}, "values": {"formation_energy_eV_per_atom": -1.578, "energy_above_hull_meV_per_atom": 22, "cohesive_energy_eV_per_atom": 3.22, "band_gap_eV": 3.95, "gap_is_direct": false, "least_direct_gap_eV": 4.02, "density_g_per_cm3": 4.08, "volume_Å3_per_atom": 33.35, "magnetic_order": "none", "formation_energy_with_spin_orbit_eV_per_atom": -1.574, "band_gap_with_spin_orbit_eV": 3.87, "least_direct_gap_with_spin_orbit_eV": 3.91, "dimensions_of_bonding": 3, "is_polar": false, "nearest_neighbours_Å": {"O–H": 0.97, "Cs–O": 2.83, "H–I": 3.44}, "neighbours": {"Cs1": "2 O at 3.07 Å (99° apart) and 4 I (1 at 3.86 and 3 at 3.87 Å) [CsO₂I₄ octahedron, angles 74 to 99°]", "Cs2": "3 O (1 at 2.83 and 2 at 3.10 Å) and 3 I (2 at 3.89 and 1 at 3.94 Å)", "O": "1 H at 0.97 Å and 5 Cs (1 at 2.83, 2 at 3.07 and 2 at 3.10 Å)", "H": "1 O at 0.97 Å, facing 2 I at 3.44 Å (O–H···I 137°, beyond van der Waals contact)", "I": "2 H at 3.44 Å (bonded to other atoms) and 7 Cs at 3.86 to 3.94 Å"}, "lowest_mixture_of_other_formulas": [{"formula": "CsOH", "space_group": "Cmc2_1", "share_of_atoms": 0.6, "formation_energy_eV_per_atom": -1.466, "structure_is_from": "the Materials Project"}, {"formula": "CsI", "space_group": "Pm-3m", "share_of_atoms": 0.4, "formation_energy_eV_per_atom": -1.802, "structure_is_from": "the Materials Project"}], "energy_above_that_mixture_meV_per_atom": 22}, "notes_on_the_results": {"notes": ["The relaxed crystal is itself among the listed phases, one from OQMD.", "No moments survive from a start with parallel spins.", "The band gap is indirect, from the zone-boundary point k = (0.5, 0, 0) to Γ. The least direct gap lies at Γ. Here k is in the reciprocal axes of the conventional cell."], "on_the_method": {"known_error": "On compounds with a large volume per atom in our tests, it missed measured formation enthalpies by 0.06 eV per atom and volumes by 1.7% on average. Its competing phases and elements may have used any of our builds. Put on one zero, their energies agreed within 0.13 meV per atom in nine of ten, but about one magnetic run in fifty ended in another state."}}, "run_times": {"relaxation_and_ground_state": ["r²SCAN+rVV10 single point, 2 runs (10 atoms): 9 s (24 k-points) and 14 s (32 k-points, spin-polarised) on 4 vCPUs (Intel Xeon).", "r²SCAN+rVV10 single point (10 atoms, 120 k-points): 8 s on 16 vCPUs (Intel Xeon).", "r²SCAN+rVV10 relaxation (10 atoms, 32 k-points, 5 steps): 12 s on 16 vCPUs (Intel Xeon).", "r²SCAN+rVV10 single point with band energies (10 atoms, 36 k-points, bands at 72 k-points): 7 s on 16 vCPUs (Intel Xeon).", "r²SCAN+rVV10 single point with band energies (10 atoms, 36 k-points, bands at 15 k-points): 13 s on 4 vCPUs (Intel Xeon).", "r²SCAN+rVV10+SOC single point with band energies (10 atoms, 24 k-points, bands at 12 k-points): 9 s on 16 vCPUs (Intel Xeon).", "Together these used 12 vCPU-minutes."]}}